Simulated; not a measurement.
{"formula": "BaSr2MgCl8", "space_group": "P2/m", "property": "relaxed structure and formation energy", "method": {"name": "r²SCAN+rVV10", "program": "dft"}, "notes": ["The hull is built from a list of measured and predicted phases of these elements, in the same method. Most of those were relaxed by a learned potential and then loosely by DFT, which in a few left the potential's cell as it was.", "A label such as Cl1 counts that element's sites, in the structure's order.", "The formation energy is relative to bcc Ba, fcc Sr (ferromagnetic in r²SCAN+rVV10, unlike the real metal; the moments lower that metal by about 8 meV per Sr atom), hcp Mg and Cl₂ molecules.", "Our list of phases has no other structure of this formula, so none was compared.", "The gap of a halide in r²SCAN+rVV10 is typically 25 to 35% too narrow, by our tests."], "structure": {"cell": {"a": 6.432, "b": 8.731, "c": 6.387, "beta": 89.99}, "sites": [["Ba", "1a", 0, 0, 0], ["Sr", "2l", 0.5, 0.2663, 0.5], ["Mg", "1b", 0, 0.5, 0], ["Cl", "2m", 0.257, 0, 0.6081], ["Cl", "2n", 0.2321, 0.5, 0.6733], ["Cl", "4o", 0.2309, 0.2901, 0.1405]], "relaxed_in": "r²SCAN+rVV10", "before_relaxation": {"source": "a calculated one from the Alexandria database", "space_group": "P2/m", "cell": {"a": 6.569, "b": 8.816, "c": 6.664, "beta": 90.72}, "sites": [["Ba", "1a", 0, 0, 0], ["Sr", "2l", 0.5, 0.267, 0.5], ["Mg", "1b", 0, 0.5, 0], ["Cl", "2m", 0.2854, 0, 0.6464], ["Cl", "2n", 0.2611, 0.5, 0.7007], ["Cl", "4o", 0.2077, 0.2906, 0.1668]]}}, "values": {"formation_energy_eV_per_atom": -2.68, "energy_above_hull_meV_per_atom": 102, "cohesive_energy_eV_per_atom": 4.22, "band_gap_eV": 5.26, "gap_is_direct": true, "least_direct_gap_eV": 5.26, "density_g_per_cm3": 2.87, "volume_Å3_per_atom": 29.89, "magnetic_order": "none", "dimensions_of_bonding": 3, "is_polar": false, "nearest_neighbours_Å": {"Mg–Cl": 2.52, "Sr–Cl": 2.88, "Ba–Cl": 3.0}, "neighbours": {"Ba": "6 Cl (2 at 3.00 and 4 at 3.07 Å) [BaCl₆ octahedron, angles 69 to 111°]", "Sr": "6 Cl (2 at 2.88 and 4 at 2.89 Å) [SrCl₆ octahedron, angles 73 to 101°]", "Mg": "6 Cl (4 at 2.52 and 2 at 2.57 Å) [MgCl₆ octahedron, angles 87 to 93°]", "Cl1": "2 Sr at 2.89 Å and 1 Ba at 3.00 Å", "Cl2": "1 Mg at 2.57 Å and 2 Sr at 2.89 Å", "Cl3": "1 Mg at 2.52 Å, 1 Sr at 2.88 Å and 1 Ba at 3.07 Å"}, "lowest_mixture_of_other_formulas": [{"formula": "Ba2SrCl6", "space_group": "P-62m", "share_of_atoms": 0.375, "formation_energy_eV_per_atom": -3.001, "structure_is_by_analogy": true}, {"formula": "SrCl2", "space_group": "Pnma", "share_of_atoms": 0.375, "formation_energy_eV_per_atom": -2.932, "structure_is_by_analogy": true}, {"formula": "MgCl2", "space_group": "R-3m", "share_of_atoms": 0.25, "formation_energy_eV_per_atom": -2.229, "structure_is_from": "the Materials Project"}], "energy_above_that_mixture_meV_per_atom": 102}, "notes_on_the_results": {"notes": ["DFT reaches this structure both by itself and after a learned potential has taken the relaxation's first steps. No distortion of lower symmetry was looked for, except any that an order of spins or orbitals brings, so the crystal may be unstable against one.", "Through its 6 Cl, Ba shares edges with 2 Mg, and corners with 8 Sr. Through its 6 Cl, Sr shares edges with 2 Sr, and corners with 4 Ba and 4 Mg. Through its 6 Cl, Mg shares edges with 2 Ba, and corners with 8 Sr.", "The SrCl₂ in the mixture lies 9 meV per atom below a measured form, which is in space group Fm-3m (COD 1541509).", "No moments survive from a start with parallel spins.", "The band gap is direct, at Γ. The valence bands are as high at the zone-boundary point k = (0.5, 0, 0), to within 0.01 eV. Here k is in the reciprocal axes of the conventional cell."], "on_the_method": {"known_error": "On compounds with a large volume per atom in our tests, it missed measured formation enthalpies by 0.06 eV per atom and volumes by 1.7% on average. Its competing phases and elements may have used any of our builds. Put on one zero, their energies agreed within 0.13 meV per atom in nine of ten, but about one magnetic run in fifty ended in another state."}}, "run_times": {"relaxation_and_ground_state": ["The learned potential PET-MAD, first guess at the structure, which DFT may not use (12 atoms): 20 s on 4 vCPUs (AMD EPYC).", "r²SCAN+rVV10 single point, 2 runs (12 atoms, spin-polarised): 7 s (24 k-points) and 8 s (36 k-points) on 4 vCPUs (AMD EPYC).", "r²SCAN+rVV10 single point (12 atoms, 96 k-points): 4 s on 16 vCPUs (AMD EPYC).", "r²SCAN+rVV10 relaxation, 2 runs (12 atoms, 5 steps): 4 s (3×3×3 k-mesh) and 6 s (36 k-points) on 16 vCPUs (AMD EPYC).", "r²SCAN+rVV10 single point with band energies (12 atoms, 36 k-points, bands at 88 k-points): 8 s on 16 vCPUs (AMD EPYC).", "r²SCAN+rVV10 single point with band energies, 2 runs (12 atoms, 36 k-points): 5 s (bands at 10 k-points) and 6 s (bands at 20 k-points) on 4 vCPUs (AMD EPYC).", "Together these used 8.9 vCPU-minutes."]}}